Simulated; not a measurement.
{"material": "amorphous SiO₂/largely crystalline HfO₂ with an oxide layer of 50% Hg and 50% Lu", "family": "dipole layers between amorphous silica and largely crystalline hafnia", "design": {"dopant": "Lu", "codopant": "Hg", "share": 50}, "added_cations_1e14_per_cm2": {"Hg": 3.63, "Lu": 3.63}, "method": "Learned potentials made this structure. NEP89 quenched the two films, and PET-MAD relaxed them, and then, with every mass set to 25 u, melted the middle of the stack at 5000 K, held it at 3200 K for 4.5 ps, cooled it to 1400 K in 9 ps and then to 100 K, and relaxed it. r²SCAN at 500 eV (PAW, Γ point, dipole correction) then relaxed it for up to 12 steps, towards 0.12 eV/Å. Atoms tagged 0 stayed where the potentials put them, and those tagged 2 moved as one body. The undoped stacks' and crystalline oxides' values were calculated beforehand in the DFT code, with the same PAW files. A threshold shift is the vacuum step of a blank, which is the same stack with a layer of HfO₂, less this stack's.", "check_against_measurements": "This method missed its check: for six elements, differences between mean shifts were 0.32 V off, where 0.25 was allowed and predicting no change gives 0.44. That supports a large change's direction, and not its size. The other quantities are unchecked. No measured shift was compared for Hg. No measured shift was compared for Lu.", "limits": "There is no silicon channel, gate metal or fixed charge, and the layer was put at the interface by hand. The potentials have no explicit long-range electrostatics. PET-MAD's energies favour large dipoles more than r²SCAN's do, so it probably exaggerates differences between layers. The slab's free faces can set its gap. The melt's height is fixed by an assumed volume for each oxide, which the added thickness mostly repeats.", "note": "This is one small glass. Its step scatters from glass to glass by 0.6 to 1.2 V, depending on the layer, so only the mean of many is a prediction. A state's shares are as the DFT code divides it among the atoms, and another division would give other shares.", "zero_of_the_shifts": "The blank only adds HfO₂ to HfO₂, which should shift nothing, yet its vacuum step lies 0.26 ± 0.05 V from that of the stack with no layer, for an unknown cause. So the zero of these shifts is unsure by about that much, and those from the blank were mostly more negative than the measured ones.", "r2SCAN": {"vacuum_step_hafnia_less_silica_eV": -2.017, "slab_gap_eV": 2.712, "highest_filled_state_shares": {"O": 0.93, "Si": 0.07, "Hf": 0.0, "Hg": 0.0, "Lu": 0.0}, "lowest_empty_state_shares": {"O": 0.54, "Si": 0.04, "Hf": 0.02, "Hg": 0.38, "Lu": 0.03}, "threshold_shift_V": 1.243, "largest_force_left_eV_per_angstrom": 0.218, "dopants": {"Hg": {"effective_coordination_number": 2.5, "oxygen_bond_angstrom": 2.095, "share_of_its_oxygens_on_Si": 0.73, "share_of_its_oxygens_on_Hf": 0.36}, "Lu": {"effective_coordination_number": 5.0, "oxygen_bond_angstrom": 2.163, "share_of_its_oxygens_on_Si": 0.25, "share_of_its_oxygens_on_Hf": 0.8}}, "Si_O_Si_bridges": 42, "oxygens_on_one_Si": 11, "O_O_bonds": 0}, "structure_from_the_learned_potentials": {"cell_angstrom": [10.5, 10.5, 29.0], "elements": "O O O O O O Si O O O O Si O Si O O O O O O Si Si O O O Si O O Si Si O O Si O O O Si Si O O O Si O Si O Si O O O O O Si Si Si O O Si Si O Si O Si O Si O O O Si O O O Si O O O Hf O O O Hf Hf Hf O O O Hf Hf O O O O O O O O O O O Hf O O Hf O Hf O Hf O O Hf Hf O O Hf O O Hf Hf Hf O O O O O Hf Hf Hf O O O O O O Hf O O O Hf Hf O O Hf Hf O O O O O O Hg O Lu Lu Hg Lu O O Hg O O Lu Hg O", "tags": "100011010110110101000100011010111101001101001011100110001101101100100010121122221211212212122221111112212112212121122112222121111212211211122212111111111111111111", "positions_angstrom": [[0.252, 6.169, 13.18], [0.661, 9.747, 8.134], [6.392, 0.08, 5.87], [7.056, 6.276, 7.759], [9.642, 1.929, 11.895], [6.57, 4.476, 9.647], [3.548, 4.322, 8.381], [6.034, 10.167, 13.578], [1.014, 5.761, 5.512], [2.097, 8.573, 9.998], [5.877, 7.144, 13.941], [2.032, 4.522, 5.81], [2.65, 5.625, 12.123], [5.238, 8.584, 8.504], [0.21, 8.219, 6.016], [8.582, 2.043, 9.442], [8.786, 9.761, 6.859], [3.597, 5.371, 9.624], [6.623, 9.384, 8.284], [3.448, 2.837, 9.029], [7.683, 5.137, 8.69], [3.281, 9.665, 10.201], [4.848, 4.446, 7.412], [6.923, 8.059, 5.934], [3.56, 4.6, 5.159], [10.175, 6.438, 9.497], [4.909, 4.248, 11.627], [0.083, 6.417, 7.923], [0.619, 9.206, 9.651], [8.781, 2.547, 7.884], [4.857, 6.855, 11.543], [0.829, 1.464, 13.899], [7.33, 9.843, 12.621], [3.253, 10.225, 11.718], [0.452, 0.403, 5.756], [0.879, 3.754, 12.501], [10.4, 6.648, 6.313], [6.131, 1.59, 6.437], [0.61, 5.625, 10.548], [7.078, 8.347, 11.951], [1.228, 3.154, 5.362], [1.062, 5.292, 12.07], [7.602, 1.926, 6.996], [0.953, 1.858, 6.323], [10.079, 7.994, 9.902], [5.069, 4.354, 5.805], [8.716, 5.815, 9.719], [4.464, 7.768, 7.491], [9.256, 3.192, 14.096], [2.431, 1.623, 6.932], [10.278, 2.245, 7.377], [8.284, 1.791, 11.033], [10.415, 2.606, 13.138], [3.51, 1.493, 8.124], [5.62, 2.829, 5.485], [5.017, 1.381, 7.59], [6.288, 7.002, 12.396], [6.501, 4.3, 11.268], [8.871, 6.285, 5.826], [3.969, 5.514, 11.196], [0.289, 10.405, 10.66], [7.275, 6.494, 6.168], [7.084, 5.61, 12.06], [0.085, 7.035, 14.532], [2.263, 4.556, 7.422], [8.531, 4.134, 7.752], [4.75, 9.014, 9.957], [10.399, 9.663, 6.689], [6.222, 5.468, 5.413], [3.064, 0.186, 8.933], [0.925, 8.48, 14.286], [7.186, 9.444, 6.749], [9.305, 1.407, 18.144], [4.024, 10.249, 23.829], [5.805, 6.601, 18.121], [9.257, 8.096, 19.699], [9.26, 2.602, 21.828], [7.52, 7.809, 23.784], [7.526, 10.251, 23.832], [5.771, 3.85, 23.412], [5.83, 2.675, 19.779], [7.522, 1.191, 22.306], [4.15, 5.297, 16.364], [2.218, 4.252, 18.177], [4.021, 2.556, 23.779], [0.5, 0.143, 18.385], [4.026, 6.436, 22.306], [9.273, 0.072, 22.018], [0.947, 6.582, 15.868], [4.02, 4.999, 23.837], [0.49, 1.451, 20.144], [2.266, 2.596, 21.826], [0.526, 4.996, 23.841], [9.268, 7.85, 21.826], [5.775, 0.073, 22.014], [4.341, 3.952, 19.466], [9.107, 7.409, 15.006], [3.983, 0.744, 16.291], [4.004, 0.28, 18.442], [7.495, 6.716, 20.162], [5.821, 1.416, 18.236], [5.775, 9.101, 23.404], [5.769, 2.599, 21.823], [3.816, 5.481, 18.241], [7.521, 5.0, 23.841], [9.316, 2.775, 19.673], [5.563, 9.375, 17.894], [0.516, 2.554, 23.782], [9.27, 3.85, 23.416], [5.714, 8.055, 19.639], [5.774, 5.32, 22.022], [4.057, 9.289, 19.957], [7.523, 6.439, 22.311], [2.31, 6.966, 18.017], [7.432, 3.918, 19.609], [2.277, 9.098, 23.404], [0.527, 6.433, 22.309], [7.548, 0.137, 18.337], [7.242, 5.033, 16.517], [2.282, 7.845, 21.819], [7.515, 2.557, 23.784], [4.03, 7.806, 23.777], [9.274, 5.324, 22.029], [2.323, 8.132, 19.752], [4.023, 1.187, 22.304], [2.202, 2.866, 19.67], [0.576, 6.766, 20.152], [0.458, 3.954, 19.956], [2.186, 1.443, 18.242], [0.531, 7.804, 23.776], [7.427, 9.203, 19.782], [2.274, 5.318, 22.019], [9.274, 9.102, 23.409], [9.224, 6.754, 18.212], [0.688, 9.923, 16.395], [0.524, 10.245, 23.835], [7.666, 5.506, 18.378], [2.007, 8.314, 16.297], [3.994, 1.489, 20.156], [2.271, 0.07, 22.015], [0.522, 1.186, 22.309], [2.272, 3.849, 23.412], [9.367, 4.131, 17.97], [5.776, 7.848, 21.819], [2.429, 9.417, 18.049], [9.259, 9.403, 18.066], [7.598, 1.413, 20.161], [3.797, 8.459, 15.375], [9.255, 3.617, 16.003], [7.474, 10.36, 16.311], [9.218, 9.448, 15.537], [0.53, 5.516, 18.385], [0.424, 9.714, 12.566], [5.522, 9.97, 15.62], [8.664, 9.897, 13.551], [7.281, 2.95, 11.607], [2.406, 1.275, 15.139], [7.555, 0.377, 11.364], [3.972, 6.718, 20.09], [5.795, 6.296, 15.837], [3.815, 8.926, 13.23], [0.558, 9.255, 19.847]]}, "structure_after_r2SCAN": {"cell_angstrom": [10.5, 10.5, 29.0], "elements": "O O O O O O Si O O O O Si O Si O O O O O O Si Si O O O Si O O Si Si O O Si O O O Si Si O O O Si O Si O Si O O O O O Si Si Si O O Si Si O Si O Si O Si O O O Si O O O Si O O O Hf O O O Hf Hf Hf O O O Hf Hf O O O O O O O O O O O Hf O O Hf O Hf O Hf O O Hf Hf O O Hf O O Hf Hf Hf O O O O O Hf Hf Hf O O O O O O Hf O O O Hf Hf O O Hf Hf O O O O O O Hg O Lu Lu Hg Lu O O Hg O O Lu Hg O", "tags": "100011010110110101000100011010111101001101001011100110001101101100100010121122221211212212122221111112212112212121122112222121111212211211122212111111111111111111", "positions_angstrom": [[0.5, 6.388, 13.173], [0.661, 9.747, 8.134], [6.392, 0.08, 5.87], [7.056, 6.276, 7.759], [9.724, 2.137, 11.788], [6.595, 4.464, 9.664], [3.548, 4.322, 8.381], [6.245, 10.133, 13.449], [1.014, 5.761, 5.512], [2.096, 8.62, 10.043], [5.611, 7.23, 13.51], [2.032, 4.522, 5.81], [2.84, 5.88, 12.053], [5.254, 8.601, 8.618], [0.21, 8.219, 6.016], [8.592, 2.08, 9.422], [8.786, 9.761, 6.859], [3.559, 5.364, 9.593], [6.623, 9.384, 8.284], [3.448, 2.837, 9.029], [7.683, 5.137, 8.69], [3.263, 9.735, 10.234], [4.848, 4.446, 7.412], [6.923, 8.059, 5.934], [3.56, 4.6, 5.159], [10.175, 6.5, 9.489], [4.949, 4.294, 11.645], [0.083, 6.417, 7.923], [0.618, 9.251, 9.656], [8.781, 2.547, 7.884], [5.181, 6.81, 11.051], [0.776, 1.74, 13.857], [7.548, 9.845, 12.501], [3.214, 10.259, 11.78], [0.452, 0.403, 5.756], [1.064, 3.953, 12.412], [10.4, 6.648, 6.313], [6.131, 1.59, 6.437], [0.687, 5.782, 10.536], [7.337, 8.314, 11.864], [1.228, 3.154, 5.362], [1.246, 5.512, 12.025], [7.602, 1.926, 6.996], [0.953, 1.858, 6.323], [10.051, 8.059, 9.885], [5.069, 4.354, 5.805], [8.733, 5.826, 9.713], [4.432, 7.726, 7.7], [9.319, 3.618, 13.848], [2.431, 1.623, 6.932], [10.278, 2.245, 7.377], [8.348, 1.833, 10.998], [10.476, 2.889, 12.996], [3.51, 1.493, 8.124], [5.62, 2.829, 5.485], [5.017, 1.381, 7.59], [6.433, 7.0, 12.116], [6.544, 4.271, 11.282], [8.871, 6.285, 5.826], [4.1, 5.573, 11.08], [0.323, 10.509, 10.602], [7.275, 6.494, 6.168], [7.194, 5.561, 12.08], [0.381, 7.356, 14.463], [2.263, 4.556, 7.422], [8.531, 4.134, 7.752], [4.784, 9.174, 10.041], [10.399, 9.663, 6.689], [6.222, 5.468, 5.413], [3.064, 0.186, 8.933], [1.367, 8.699, 14.154], [7.186, 9.444, 6.749], [9.442, 1.948, 17.898], [4.142, 10.795, 23.589], [5.878, 7.149, 17.908], [9.38, 8.626, 19.469], [9.379, 3.148, 21.587], [7.639, 8.355, 23.543], [7.645, 10.798, 23.592], [5.89, 4.396, 23.171], [5.948, 3.217, 19.539], [7.641, 1.737, 22.066], [4.316, 5.598, 16.248], [2.34, 4.776, 17.986], [4.14, 3.102, 23.538], [0.632, 0.661, 18.14], [4.145, 6.982, 22.066], [9.392, 0.618, 21.778], [1.183, 6.926, 15.832], [4.139, 5.545, 23.597], [0.604, 1.982, 19.901], [2.385, 3.142, 21.586], [0.645, 5.542, 23.601], [9.387, 8.396, 21.586], [5.894, 0.619, 21.774], [4.429, 4.478, 19.35], [9.419, 7.81, 14.887], [4.066, 1.208, 16.048], [4.129, 0.811, 18.236], [7.618, 7.254, 19.911], [5.924, 1.98, 17.976], [5.894, 9.647, 23.164], [5.888, 3.145, 21.583], [3.946, 5.966, 18.104], [7.64, 5.547, 23.601], [9.416, 3.322, 19.407], [5.737, 9.947, 17.714], [0.635, 3.1, 23.542], [9.389, 4.397, 23.176], [5.852, 8.602, 19.422], [5.893, 5.866, 21.782], [4.191, 9.83, 19.747], [7.642, 6.985, 22.071], [2.499, 7.476, 17.847], [7.517, 4.461, 19.285], [2.396, 9.644, 23.164], [0.646, 6.979, 22.069], [7.656, 0.68, 18.116], [7.339, 5.722, 16.208], [2.401, 8.391, 21.579], [7.634, 3.104, 23.544], [4.149, 8.353, 23.537], [9.393, 5.87, 21.789], [2.452, 8.67, 19.541], [4.142, 1.733, 22.064], [2.288, 3.382, 19.444], [0.692, 7.304, 19.904], [0.536, 4.483, 19.693], [2.306, 1.965, 17.999], [0.65, 8.35, 23.536], [7.565, 9.751, 19.575], [2.393, 5.864, 21.779], [9.393, 9.648, 23.169], [9.331, 7.319, 17.954], [0.864, 10.319, 16.174], [0.643, 10.791, 23.595], [7.769, 6.078, 18.073], [2.29, 8.73, 16.143], [4.111, 2.011, 19.919], [2.39, 0.616, 21.775], [0.641, 1.732, 22.068], [2.391, 4.396, 23.172], [9.451, 4.688, 17.677], [5.894, 8.394, 21.579], [2.582, 9.937, 17.845], [9.372, 9.945, 17.842], [7.705, 1.963, 19.916], [4.186, 8.745, 15.491], [9.296, 4.147, 15.726], [7.621, 10.895, 16.088], [9.37, 9.847, 15.449], [0.647, 6.06, 18.091], [0.661, 9.94, 12.525], [5.652, 10.478, 15.466], [8.866, 10.044, 13.406], [7.26, 2.891, 11.62], [2.447, 1.658, 14.964], [7.707, 0.37, 11.245], [4.108, 7.256, 19.898], [5.716, 6.853, 15.62], [4.23, 8.841, 12.906], [0.683, 9.796, 19.608]]}, "run_times": ["melt and quench of 2 cells with the learned potential PET-MAD, 64 runs (162 atoms): 2,402 to 5,779 s each on 4 vCPUs (AMD EPYC, Intel Xeon).", "r²SCAN relaxation, 122 runs (162 atoms): 155 to 1,559 s each on 16 vCPUs (AMD EPYC, Intel Xeon).", "HSE06 single point, 3 runs (162 atoms): 502 to 911 s each on 16 vCPUs (AMD EPYC, Intel Xeon)."]}